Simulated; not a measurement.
{"formula": "Li2PbTiCl8", "space_group": "P-1", "property": "spin–orbit splittings at the band edges", "method": {"name": "r²SCAN with spin–orbit coupling", "program": "dft", "known_error": "In our tests on 11 semiconductors with no atom heavier than tellurium, r²SCAN's split-off energies were typically 5% under the measured ones (in Carrier and Wei, arXiv:cond-mat/0403409), while its gaps are usually too narrow, and its spin splittings have had only one test against measurement (Sakano et al., arXiv:1205.3005)."}, "notes": ["The bands, and so the gap, were made self-consistent with spin–orbit coupling, with no atom moved.", "The crystal has an inversion, which with time reversal keeps every level twofold, so no band's spins are split.", "Coordinates of k are in the reciprocal axes of the conventional cell."], "caution": "The crystal's structure or ground state is in some doubt; see the notes after the results.", "values": {"r²SCAN_gap_without_the_coupling_eV": 1.71, "r²SCAN_gap_with_the_coupling_eV": 1.68, "valence_top_at": "near k = (−0.04, 0.21, 0.48)", "conduction_bottom_at": "zone-boundary point k = (0, 0.5, 0.5)", "valence_spin_splitting_meV": 0, "valence_spin_splitting_coefficient_α_eV_Å": 0, "conduction_spin_splitting_meV": 0, "conduction_spin_splitting_coefficient_α_eV_Å": 0}, "structure": {"cell": {"a": 6.181, "b": 6.345, "c": 8.06, "alpha": 69.11, "beta": 89.71, "gamma": 79.61}, "sites": [["Li", "2i", 0.4641, 0.33, 0.1893], ["Pb", "1a", 0, 0, 0], ["Ti", "1b", 0, 0, 0.5], ["Cl", "2i", 0.0834, 0.2666, 0.2186], ["Cl", "2i", 0.1343, 0.2136, 0.6456], ["Cl", "2i", 0.3457, 0.7746, 0.5274], ["Cl", "2i", 0.4286, 0.7286, 0.0715]], "relaxed_in": "r²SCAN+rVV10", "starting_structure": "a calculated one from the Alexandria database"}, "ground_state": {"method": "r²SCAN+rVV10", "program": "dft", "energy_above_hull_meV_per_atom": 56, "magnetic_order": "none"}, "notes_on_the_results": {"notes": ["Without the coupling, neither edge is a threefold level that lies clear of the other bands, so no split-off energy is given.", "The remaining notes are on the crystal's structure and ground state.", "Spin–orbit coupling narrows the gap in r²SCAN+rVV10 little, if at all. In our tests on such compounds of Pb, Bi or Po, that gap was typically 20 to 30% narrower than HSE06's, which may itself be too wide."]}, "run_times": {"this_property": ["r²SCAN single point (12 atoms, 45 k-points): 14 s on 4 vCPUs (Intel Xeon).", "r²SCAN single point (12 atoms, 144 k-points): 13 s on 16 vCPUs (Intel Xeon).", "r²SCAN single point with band energies, 3 runs (12 atoms, 45 k-points): from 4 s (bands at 68 k-points) to 18 s (bands at 101 k-points) on 16 vCPUs, summing to 36 s.", "r²SCAN single point with band energies (12 atoms, 45 k-points, bands at 30 k-points): 19 s on 4 vCPUs (Intel Xeon).", "r²SCAN+SOC single point with band energies (12 atoms, 45 k-points, with a search for the band edges over many further k-points): 19 s on 16 vCPUs (Intel Xeon).", "Together these used 20 vCPU-minutes."]}}